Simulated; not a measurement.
{"step": "Mo(CH2CHCH2)Cp(CO)2* + H* → Mo(CH2CHCH2)(CO)2* + CpH*", "abbreviations": {"CpH": "cyclopentadiene, C5H6", "Cp": "cyclopentadienyl, C5H5"}, "face": "Mo(321)", "about": "Part of a network of reactions for the thermal atomic layer deposition of Mo on itself. The slab was cut from the crystal at rev-vdW-DF2's lattice (a = 3.149 Å), and is 8.2 Å thick, with its lowest 45% of atoms held. It has narrow (110) terraces, between close-packed steps. In rev-vdW-DF2's tests of this slab with Cl, CO and an adatom, a finer k-mesh than the energies' moved an energy of adsorption by up to 0.02 eV (0.9%), a wider cell (where the site was the same) by 0.010 eV (0.5%), and more held layers by 0.007 eV (0.4%), where the percentages are of those energies' mean size.", "method": "Plane-wave PAW DFT in our DFT code. rev-vdW-DF2 made the structures and vibrations, from starts that learned potentials proposed, and r²SCAN+rVV10, optB88-vdW and RPBE are single points on those structures. optB88-vdW is close kin to rev-vdW-DF2, so their agreement shows little, and RPBE has no dispersion, so it binds large fragments too weakly. A star marks what is adsorbed. Each fragment is alone in its cell on a clean face, where a film that grows is crowded and rough. Energies are electronic, with no zero-point energy unless they say so. The slab is Mo99, with its lowest 45 atoms held, in a cell of 1.67 nm² by 27.5 Å, with a dipole correction. Its k-mesh is 2×2 shifted for structures and 2×2 shifted for energies, which are extrapolated from a Gaussian smearing of 0.2 eV. Each energy had a search for lower electronic states. rev-vdW-DF2's also tested for a magnet, and the other methods have spin only where it found one. Wavenumbers are with the slab held still, so by the reduced mass the stretch of a bond to one of its atoms is too low, by up to about half where that atom is much the lighter. Reactants and products are each at their lowest found, and apart, from runs that aren't among those timed here. For a metal complex that any cycle doses, a whole silane, H2, O2, O3 and N2O, that is only among the forms in which it lands from the gas. Atoms count as bonded within 1.22 times the sum of their covalent radii plus 0.1 Å, and hollows of different stacking aren't told apart.", "search": "The learned potential PET-MAD began 64 scans, and refined the lowest. Another learned potential climbed from 32 copies of the lowest tops. A second search began from a low pose of Mo(CH2CHCH2)Cp(CO)2* that DFT had relaxed. DFT tried 2 of the lowest paths, and a lower one may exist. Moves between sites and conformers are taken to be faster than the step. One calculator jumped between all these structures, which is the likely cause of any warning on its trajectory's energy.", "known_errors": ["Against 15 barriers of small molecules on Ru, Rh, Ir and NiAl, derived from measurements (three are those of functionals that match molecular beams, one of them RPBE), the mean absolute error was 0.41 eV (46% of the mean size) in rev-vdW-DF2, 0.50 (55%) in r²SCAN+rVV10, 0.35 (39%) in optB88-vdW and 0.16 (18%) in RPBE. On average rev-vdW-DF2 put the 7 from the gas 0.56 eV (77%) too low, the 5 splittings on the surface 0.29 eV (31%) too low and the 3 recombinations 0.28 eV (22%) too high. In rev-vdW-DF2, 29 differences between them of over 0.2 eV (0.87 on average) were 58% off, and 86% had the right sign. So rev-vdW-DF2 missed our pass mark (0.2 eV and 25%, with differences under 50% off and 85% right in sign). RPBE met it. Trends between faces are barely tested. No measured case had a halogen, a precursor or a large ligand, or was on Mo or a silicide.", "In all 26 whole reactions that were checked against tabulated enthalpies (of metal halides, carbonyls and RuO₄), all four methods put the way from the gaseous precursor to the film too far uphill, by a mean 1.6 to 1.9 eV a molecule (47% to 57% of the mean size). Their spread doesn't show this error, and how it's shared among the steps is unknown.", "A random 162 steps were searched again on PET-MAD alone, about three times as hard and from another seed. In rev-vdW-DF2 its top was over 0.1 eV lower (about 14% of a typical barrier) in 24, and that much higher in 11. Only 10 of the lower ones were converged saddles that lead to the products, and those were at most 0.5 eV lower.", "As a test of the program alone, VASP made r²SCAN+rVV10 single points on the same structures for 1099 steps of smaller fragments without spin. Its barriers differed from our DFT code's by a mean 0.004 eV (0.6% of their mean size), and by at most 0.03."], "outcome": "On the lowest proposed path DFT couldn't converge this step's saddle, so the barrier is only an estimate, which may be too high or too low. The top is no stationary point: DFT relaxed it with its reacting coordinates held where PET-MAD's path was highest, and with springs on any other bond within the adsorbate that was about to part. ", "reaction_energy_eV": {"rev-vdW-DF2": -0.38, "r²SCAN+rVV10": -0.51, "optB88-vdW": -0.48, "RPBE": -0.95, "range": "0.57 eV, 98% of their mean size (0.13 eV without RPBE)", "signs": "agree"}, "in_rev-vdW-DF2": {"apart": {"Mo(CH2CHCH2)Cp(CO)2*": "Mo to 6 Mo; C to 3 Mo (×3); H to 1 Mo (×3); C to 1 Mo (×6); C to 2 Mo; O to 1 Mo (×2)", "H*": "H to 2 Mo", "Mo(CH2CHCH2)(CO)2*": "Mo to 6 Mo; C to 1 Mo; C to 2 Mo; C to 4 Mo; O to 2 Mo (×2); C to 3 Mo", "CpH*": "C to 1 Mo; C to 2 Mo (×3)"}, "at_the_top": {"bonds_to_the_slab_Å": {"Mo1–Mo(s)": [2.54, 2.63, 2.89, 2.96, 3.02, 3.09], "C2–Mo(s)": [2.27, 2.3, 2.42], "H3–Mo(s)": [2.08], "H4–Mo(s)": [1.97], "C5–Mo(s)": [2.6], "C7–Mo(s)": [2.44], "H9–Mo(s)": [2.06], "C10–Mo(s)": [2.37, 2.54], "C12–Mo(s)": [2.35, 2.38], "C14–Mo(s)": [2.35, 2.39], "C16–Mo(s)": [2.24], "C18–Mo(s)": [2.34, 2.61], "C20–Mo(s)": [2.11, 2.3, 2.34], "O21–Mo(s)": [2.1], "C22–Mo(s)": [2.19, 2.32, 2.58], "O23–Mo(s)": [2.21], "H24–Mo(s)": [1.82]}, "own_bonds_Å": {"C2–H3": 1.14, "C2–H4": 1.19, "Mo1–C5": 2.44, "C2–C5": 1.48, "Mo1–C7": 2.23, "C5–C7": 1.45, "C7–H9": 1.16, "C10–C12": 1.5, "C12–C14": 1.51, "C14–C16": 1.49, "C10–C18": 1.46, "C16–C18": 1.49, "Mo1–C20": 2.19, "C20–O21": 1.31, "Mo1–C22": 2.12, "C22–O23": 1.26}, "bader_charge_e": -3.64, "bader_charges_e": {"Mo1": 0.71, "C2": -0.5, "C5": -0.15, "C7": -0.38, "C10": -0.23, "C12": -0.29, "C14": -0.31, "C16": -0.12, "C18": -0.23, "C20": -0.11, "O21": -1.07, "C22": 0.15, "O23": -1.12}, "work_function_eV": {"clean": 4.46, "with_it": 3.99}, "d_band_centre_of_the_bonded_atoms_when_clean_eV": -0.19, "largest_move_of_a_slab_atom_Å": 0.22, "wavenumbers_cm-1": "980i 87 110 141 144 159 171 176 188 201 223 258 270 274 286 301 312 325 348 358 363 368 380 394 420 477 534 535 579 628 673 682 685 724 780 788 837 855 872 888 905 907 922 996 1007 1021 1053 1070 1078 1135 1152 1160 1164 1200 1210 1276 1294 1299 1335 1346 1353 1654 1927 2281 2486 2965 2994 3009 3016 3035 3040 3057"}}, "notes": ["Whatever has over nine atoms other than H is in a wider cell than the rest. Each energy is taken against its own cell's clean slab."], "doubts": ["Some of these results are doubtful; see the notes after them."], "notes_on_the_results": {"doubts": ["Mo(CH2CHCH2)Cp(CO)2* has a ring that lies on the slab, and holds its Mo by only one carbon, so it's well on the way to splitting."]}, "run_times": ["a search for a fragment's poses with the learned potential PET-MAD (122 atoms): 4,320 s on 16 vCPUs (Intel Xeon).", "a search for a step's saddles with the learned potential PET-MAD, 2 runs (123 atoms): 6,300 to 7,953 s each on 16 vCPUs (AMD EPYC, Intel Xeon).", "rev-vdW-DF2 search for a saddle and its ends in our DFT code, with the learned potential PET-MAD choosing the steps, 2 runs (123 atoms): 9,599 to 13,761 s each on 16 vCPUs (AMD EPYC, Intel Xeon).", "rev-vdW-DF2 relaxation of a slab in our DFT code (99 atoms): 82 s on 16 vCPUs (AMD EPYC).", "rev-vdW-DF2 single point on a slab in our DFT code, with a search for lower electronic states, 3 runs (99 to 123 atoms): 55 to 2,457 s each on 16 vCPUs (AMD EPYC, Intel Xeon).", "r²SCAN+rVV10 single point on a slab in our DFT code, with a search for lower electronic states, 2 runs (99 to 123 atoms): 239 to 590 s each on 16 vCPUs (AMD EPYC, Intel Xeon).", "optB88-vdW single point on a slab in our DFT code, with a search for lower electronic states, 2 runs (99 to 123 atoms): 105 to 203 s each on 16 vCPUs (AMD EPYC, Intel Xeon).", "RPBE single point on a slab in our DFT code, with a search for lower electronic states, 2 runs (99 to 123 atoms): 40 to 72 s each on 16 vCPUs (AMD EPYC).", "searches for saddles and their ends with a learned potential, and not DFT (123 atoms): 45 s on one shared H100.", "rev-vdW-DF2 relaxation of a held top in our DFT code, with the learned potential PET-MAD choosing the steps (123 atoms): 168 s on 16 vCPUs (AMD EPYC).", "rev-vdW-DF2 force constants of an adsorbate by finite differences in our DFT code, 4 runs (123 atoms): 1,634 to 3,199 s each on 16 vCPUs (AMD EPYC, Intel Xeon)."]}